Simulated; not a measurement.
{"formula": "PdSi3As2", "space_group": "P1", "property": "relaxed structure and formation energy", "method": {"name": "r²SCAN", "program": "dft", "known_error": "On compounds other than oxides and halides in our tests, it missed measured formation enthalpies by 0.06 eV per atom and volumes by 1.6% on average. Its competing phases and elements may have used any of our builds. Put on one zero, their energies agreed within 0.13 meV per atom in nine of ten, but about one magnetic run in fifty ended in another state."}, "notes": ["A learned potential took the relaxation's first steps, and DFT finished it. No distortion of lower symmetry was looked for, except any that an order of spins or orbitals brings, so the crystal may be unstable against one.", "The hull is built from a list of measured and predicted phases of these elements, in the same method. Most of those were relaxed by a learned potential and then loosely by DFT, which in a few left the potential's cell as it was.", "In our tests the cohesive energies of 22 transition metals missed by 0.4 eV per atom on average, and a compound carries its elements' errors in proportion.", "A label such as Pd1 counts that element's sites, in the structure's order.", "Our list of phases has no other structure of this formula, so none was compared."], "caution": "Some of these results are doubtful; see the notes after them.", "values": {"formation_energy_eV_per_atom": -0.17, "energy_above_hull_meV_per_atom": 83, "cohesive_energy_eV_per_atom": 4.14, "band_gap_eV": 0.0, "states_at_fermi_level_per_eV_per_atom": 0.016, "unenhanced_sommerfeld_coefficient_mJ_per_K2_per_mol_of_atoms": 0.04, "density_g_per_cm3": 5.05, "volume_Å3_per_atom": 18.67, "magnetic_order": "none", "dimensions_of_bonding": 3, "is_polar": true, "nearest_neighbours_Å": {"Si–As": 2.34, "Pd–Si": 2.36, "Si–Si": 2.4}, "neighbours": {"Pd1 and Pd2": "4 Si at 2.36 to 2.49 Å and 2 As at 2.56 to 2.64 Å", "Si1, Si3 and Si6": "3 As at 2.34 to 2.40 Å and 1 Pd at 2.36 to 2.46 Å [SiAs₃, with angles of 94 to 115°]", "Si2": "1 Si at 2.40 Å, 2 Pd at 2.42 Å and 1 As at 2.42 Å [2 more As at 3.45 to 3.54 Å]", "Si4": "2 As at 2.40 and 2.42 Å, 1 Si at 2.40 Å and 1 Pd at 2.40 Å", "Si5": "2 Si at 2.40 Å and 2 Pd at 2.48 and 2.49 Å", "As1, As3 and As4": "3 Si at 2.34 to 2.40 Å and 1 Pd at 2.56 to 2.64 Å", "As2": "3 Si (1 at 2.37 and 2 at 2.42 Å) and 1 Pd at 2.58 Å"}, "shortest_distances_of_other_pairs_Å": {"Pd–Pd": 3.77}, "lowest_mixture_of_other_formulas": [{"formula": "SiAs", "space_group": "Cmc2_1", "share_of_atoms": 0.667, "formation_energy_eV_per_atom": -0.124, "structure_is_by_analogy": true}, {"formula": "Pd2Si", "space_group": "P-62m", "share_of_atoms": 0.25, "formation_energy_eV_per_atom": -0.683, "structure_is_from": "the Materials Project"}, {"formula": "Si", "share_of_atoms": 0.083}], "energy_above_that_mixture_meV_per_atom": 83}, "structure": {"cell": {"a": 4.964, "b": 5.722, "c": 8.325, "alpha": 92.17, "beta": 92.98, "gamma": 108.15}, "sites": [["Pd", "1a", 0, 0, 0], ["Pd", "1a", 0.1392, 0.2733, 0.4272], ["Si", "1a", 0.1948, 0.7444, 0.8359], ["Si", "1a", 0.3212, 0.0421, 0.2353], ["Si", "1a", 0.4836, 0.3093, 0.6577], ["Si", "1a", 0.7283, 0.6173, 0.1024], ["Si", "1a", 0.8077, 0.247, 0.1874], ["Si", "1a", 0.8165, 0.8994, 0.5007], ["As", "1a", 0.3376, 0.4094, 0.914], ["As", "1a", 0.4367, 0.6793, 0.3136], ["As", "1a", 0.6417, 0.9888, 0.7513], ["As", "1a", 0.9396, 0.5597, 0.5933]], "relaxed_in": "r²SCAN", "before_relaxation": {"source": "a calculated one from the Alexandria database", "space_group": "P1", "cell": {"a": 4.988, "b": 5.761, "c": 8.398, "alpha": 92.07, "beta": 93.06, "gamma": 108.07}, "sites": [["Pd", "1a", 0, 0, 0], ["Pd", "1a", 0.1397, 0.2715, 0.4277], ["Si", "1a", 0.193, 0.7427, 0.8373], ["Si", "1a", 0.3227, 0.0421, 0.2356], ["Si", "1a", 0.4822, 0.3074, 0.6582], ["Si", "1a", 0.7325, 0.6165, 0.1036], ["Si", "1a", 0.8094, 0.2457, 0.1875], ["Si", "1a", 0.8163, 0.897, 0.4999], ["As", "1a", 0.3387, 0.4071, 0.9157], ["As", "1a", 0.4348, 0.676, 0.3126], ["As", "1a", 0.6427, 0.9855, 0.7519], ["As", "1a", 0.9411, 0.5568, 0.5934]]}}, "notes_on_the_results": {"notes": ["The states at the Fermi level are averaged over about 0.1 eV. The mesh of k-points doesn't resolve so few, so they and the Sommerfeld coefficient are only rough.", "Through their 3 As, Si1, Si3 and Si6 each share corners with 6 Si (Si–As–Si 95 to 122°). Through its 1 As, Si2 shares corners with 2 Si (Si–As–Si 95 to 103°). Through its 2 As, Si4 shares corners with 4 Si (Si–As–Si 97 to 113°). That count leaves out Pd.", "The formation energy is relative to fcc Pd (ferromagnetic in r²SCAN, unlike the real metal; the moments lower that metal by about 10 meV per Pd atom), diamond Si and black As (not its usual form).", "No moments survive from a start with parallel spins.", "It has no gap, as the valence and conduction bands overlap, by at least 0.07 eV.", "Its bands, in r²SCAN, touch or overlap only slightly, and that functional can close a real gap."]}, "run_times": {"relaxation_and_ground_state": ["The learned potential PET-MAD, first guess at the structure, which DFT may not use (12 atoms): 9 s on 4 vCPUs (AMD EPYC).", "r²SCAN single point (12 atoms, 48 k-points, spin-polarised): 28 s on 4 vCPUs (AMD EPYC).", "r²SCAN single point, 3 runs (12 atoms): from 12 s (168 k-points, light settings) to 27 s (420 k-points) on 16 vCPUs (AMD EPYC), summing to 57 s.", "r²SCAN relaxation (12 atoms, 192 k-points, 6 steps): 29 s on 16 vCPUs (AMD EPYC).", "r²SCAN single point with band energies, 3 runs (12 atoms, 224 k-points): from 18 s (bands at 30 k-points) to 33 s (bands at 557 k-points) on 16 vCPUs (AMD EPYC), summing to 70 s.", "Together these used 44 vCPU-minutes."]}}